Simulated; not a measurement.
{"formula": "LaCo3O6", "space_group": "C2/m", "property": "relaxed structure and formation energy", "method": {"name": "r²SCAN+U (U = 2.3 eV on Co)", "program": "dft", "known_error": "On oxides and halides with a U in our tests, it missed measured formation enthalpies by 0.03 eV per atom and volumes by 1% on average. Its competing phases and elements may have used any of our builds. Put on one zero, their energies agreed within 0.13 meV per atom in nine of ten, but about one magnetic run in fifty ended in another state."}, "notes": ["A learned potential took the relaxation's first steps, and DFT finished it. No distortion of lower symmetry was looked for, except any that an order of spins or orbitals brings, so the crystal may be unstable against one.", "The hull is built from a list of measured and predicted phases of these elements, in the same method. Most of those were relaxed by a learned potential and then loosely by DFT, which in a few left the potential's cell as it was.", "The energies of the metals with a U, and of O₂, F₂ and Cl₂, each have a shift that is fitted to measured formation enthalpies.", "A label such as Co1 counts that element's sites, in the structure's order.", "The formation energy is relative to double hcp La, Co's fitted energy and O₂'s fitted energy.", "Our list of phases has no other structure of this formula, so none was compared.", "In a compound of low-spin Fe, Co or Ni without moments, the gap in r²SCAN+U can be too wide as well as too narrow."], "structure": {"cell": {"a": 4.897, "b": 8.479, "c": 5.813, "beta": 106.19}, "sites": [["La", "2a", 0, 0, 0], ["Co", "2d", 0, 0.5, 0.5], ["Co", "4h", 0, 0.1679, 0.5], ["O", "4i", 0.2261, 0, 0.6787], ["O", "8j", 0.2262, 0.3332, 0.6801]], "relaxed_in": "r²SCAN+U (U = 2.3 eV on Co)", "before_relaxation": {"source": "a guess, made by putting other elements into another crystal's structure, and relaxing or resizing it with learned potentials", "space_group": "C2/m", "cell": {"a": 4.899, "b": 8.479, "c": 5.793, "beta": 106.32}, "sites": [["La", "2a", 0, 0, 0], ["Co", "2d", 0, 0.5, 0.5], ["Co", "4h", 0, 0.168, 0.5], ["O", "4i", 0.2255, 0, 0.6789], ["O", "8j", 0.2269, 0.3335, 0.68]]}}, "values": {"formation_energy_eV_per_atom": -1.882, "energy_above_hull_meV_per_atom": 6, "band_gap_eV": 2.8, "gap_is_direct": false, "least_direct_gap_eV": 2.86, "density_g_per_cm3": 5.9, "volume_Å3_per_atom": 11.59, "magnetic_order": "none", "dimensions_of_bonding": 3, "is_polar": false, "nearest_neighbours_Å": {"Co–O": 1.91, "La–O": 2.42}, "neighbours": {"La": "6 O at 2.42 Å", "Co1": "6 O (2 at 1.91 and 4 at 1.92 Å) [CoO₆ octahedron, angles 85 to 95°]", "Co2": "6 O (2 at 1.91 and 4 at 1.92 Å) [CoO₆ octahedron, angles 84 to 95°]", "O1": "3 Co (1 at 1.91 and 2 at 1.92 Å) and 1 La at 2.42 Å", "O2": "3 Co (1 at 1.91 and 2 at 1.92 Å) and 1 La at 2.42 Å"}, "shortest_distances_of_other_pairs_Å": {"Co–Co": 2.82, "La–Co": 3.24}, "lowest_mixture_of_other_formulas": [{"formula": "Co3O4", "space_group": "Fd-3m", "share_of_atoms": 0.7, "formation_energy_eV_per_atom": -1.309, "structure_is_from": "the Materials Project"}, {"formula": "La2O2(O2)", "space_group": "C2/m", "share_of_atoms": 0.3, "formation_energy_eV_per_atom": -3.24, "structure_is_by_analogy": true}], "energy_above_that_mixture_meV_per_atom": 6}, "notes_on_the_results": {"notes": ["Through its 6 O, La shares edges with 6 Co, and corners with 6 Co. Through its 6 O, each Co shares edges with 2 La and 6 Co, and corners with 2 La.", "The relaxed crystal is itself among the listed phases, one built by analogy with a form of NaCo₃O₆.", "No lower state came from starting with parallel or opposed spins.", "Occupations of the d shells' natural orbitals, out of 1 for each spin, with U = 2.3 eV on Co: Co1, 0.99 × 3, 0.34, 0.33 in both spins; Co2, 0.99 × 3, 0.34, 0.33 in both spins.", "A run that starts from free atoms' orbitals, with high parallel spins, ends instead in another insulating state with moments of 3.0 μB. That lies 351 meV per atom above the lowest state that a search of the orbitals finds, with both on a starting guess that a learned potential had relaxed and DFT hadn't.", "The band gap is indirect, from a point near k = (0.19, 0.45, 0.36) to a point near k = (0.24, 0.66, 0.2). At their nearest, the two edges' k-points lie 0.23 Å⁻¹ apart. The least direct gap lies at a point near k = (0.22, 0.58, 0.25). Here k is in the reciprocal axes of the conventional cell."]}, "run_times": {"relaxation_and_ground_state": ["The learned potential PET-OMat, first guess at the structure, which DFT may not use (10 atoms): 11 s on 4 vCPUs (AMD EPYC).", "r²SCAN+U single point, 8 runs (10 atoms): from 9 s (100 k-points, light settings) to 45 s (192 k-points, spin-polarised, light settings) on 4 vCPUs (AMD EPYC), summing to 3.2 min.", "r²SCAN+U single point, 4 runs (spin-polarised, light settings): from 10 s (10 atoms, 240 k-points) to 16 s (20 atoms, 120 k-points) on 16 vCPUs (AMD EPYC), summing to 48 s.", "r²SCAN+U search for the lowest filling of the orbitals, 2 runs (10 atoms, 3×3×3 k-mesh, spin-polarised, light settings): 2.8 to 6.0 min each on 4 vCPUs (AMD EPYC).", "r²SCAN+U relaxation (10 atoms, 80 k-points, 5 steps): 15 s on 4 vCPUs (AMD EPYC).", "r²SCAN+U single point with band energies, 2 runs (10 atoms, 360 k-points): 10 s (bands at 71 k-points) and 11 s (bands at 162 k-points) on 16 vCPUs (AMD EPYC).", "r²SCAN+U single point with band energies (10 atoms, 360 k-points, bands at 40 k-points): 18 s on 4 vCPUs (AMD EPYC).", "Together these used 69 vCPU-minutes."]}}